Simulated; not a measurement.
{"formula": "GeTe", "space_group": "R3m", "property": "point defect", "of": {"defect": "C on Te's site"}, "method": {"name": "HSE06 supercell at one k-point, with the atoms relaxed from where r²SCAN+rVV10 left them after a search in PBEsol, and corrected for its size, with r²SCAN+rVV10's changes of energy in a larger supercell of 100 atoms", "program": "VASP 6.6.1, with our DFT code for the band gap and the permittivities, and pydefect 0.10.1 for the correction", "known_error": "This sort of defect wasn't checked systematically, but donors' levels deeper than 0.1 eV were 0.3 eV from measured ones on average, and anion vacancies' 0.5 eV; those tests had no larger supercell and no relaxation in the hybrid. This method failed a later check on impurities in Ge, which was that check's only host with a gap under 1 eV. It missed 9 of 19 measured levels, and we allowed at most a fifth. With each missed one put at a band edge, it was off by 31% of the gap on average, and a guess of mid-gap by 24%. That leaves out 11 more, which it hadn't settled or hadn't been run for."}, "notes": ["Charges from 0 to −2 were calculated, in a supercell of 50 atoms whose images lie 10.8 Å apart. There, at one mean-value k-point, away from Γ, VASP relaxed 15 defect structures with PBEsol, and then, with r²SCAN+rVV10, the best at each charge that the defect held. A relaxation stops, often at its first step in the second functional, once it is predicted to gain under 4 meV more in the first or 8 meV in the second, and that gain is counted. One that runs out of steps may have up to 50 meV left. The size correction (after Kumagai and Oba) uses a static permittivity of 39 to 104 by axis.", "Only the nearest neighbours are listed, so longer bonds may be left out.", "A shallow level's depth isn't the hybrid's own, since the model takes its mass and permittivity from the study in r²SCAN.", "The remaining notes are on the crystal's structure and ground state.", "A real form can lie above another if it is made at high pressure or temperature. DFT can also misrank two forms, as r²SCAN puts rutile above anatase, and hcp Co above bcc.", "Without spin–orbit coupling, a narrow gap in r²SCAN+rVV10 of a compound of Sb, Te, Hg or Tl can be too wide as well as too narrow."], "caution": "The crystal's structure or ground state is in some doubt; see the notes after the results.", "structure": {"cell": {"a": 4.172, "c": 10.81}, "sites": [["Ge", "3a", 0, 0, 0], ["Te", "3a", 0, 0, 0.4677]], "relaxed_in": "r²SCAN+rVV10", "starting_structure": "a calculated one from the Materials Project"}, "values": {"host_band_gap_eV": 0.73, "stable_charges": [0, -1, -2], "further_charges_may_be_stable": true, "transition_levels": [{"charges": "0/-1", "above_valence_band_eV": 0.0, "below_conduction_band_eV": 0.73, "kind": "shallow acceptor"}, {"charges": "-1/-2", "above_valence_band_eV": 0.0, "below_conduction_band_eV": 0.73, "kind": "shallow acceptor"}]}, "ground_state": {"method": "r²SCAN+rVV10", "program": "our DFT code", "energy_above_hull_meV_per_atom": 24, "magnetic_order": "none"}, "notes_on_the_results": {"notes": ["VASP then relaxed the perfect cell and three of the defect's structures in HSE06, on the same lattice but without dispersion forces. The perfect cell's atoms moved by up to 0.01 Å, which gained 0.02 eV, and the defect's structures were given the same moves beforehand. The valence-band top is the perfect cell's highest level, moved by r²SCAN's step from its k-point to the true top, and the gap of 0.7 eV is HSE06's by our DFT code. These values leave out spin–orbit coupling, which narrows the ground state's gap by 0.08 eV.", "With r²SCAN+rVV10, VASP also relaxed the states that are stable or nearly so in a larger supercell, of 100 atoms whose images lie 14.0 Å apart, and corrected them likewise. That changed their energies by −0.16 eV at −1 and −0.22 eV at −2. HSE06 wasn't run in that cell, and its energies at those charges are given the same changes.", "As the Fermi level rises through the gap, the defect's charge goes from 0 to −1, then −2. (0/−1) is shallow: no deeper state of its hole was found, and a hydrogen-like model with a calculated band mass of 0.18 free-electron masses binds it by under 0.01 eV. (−1/−2) is shallow: no deeper state of its hole was found, and a hydrogen-like model with a calculated band mass of 0.18 free-electron masses binds it by under 0.01 eV. No positive state was found to be stable in the gap.", "Counting from the valence-band top, the study from r²SCAN+rVV10's energies, in the same gap, has (0/−1) shallow, under 0.01 eV from the valence-band top by a hydrogen-like model; (−1/−2) shallow, under 0.01 eV from the valence-band top by a hydrogen-like model.", "At a charge of −2, it has 3 Ge at 1.95 to 1.98 Å, where Te had 6 Ge at 2.80 to 3.24 Å (of which 3 Ge are now 3.56 to 3.70 Å away), and lies 0.6 Å off the site.", "At a charge of 0 it can rearrange, but the best such structure that was found misses being stable by 0.33 eV where it comes nearest: it has 4 Ge at 2.03 to 2.12 Å, where Te had 6 Ge at 2.80 to 3.24 Å (of which 2 Ge are now 3.58 to 4.32 Å away), and lies 1.2 Å off the site, and 2 Ge atoms have moved 1.0 to 1.2 Å towards the defect's site.", "The defect's own relaxation in HSE06 gained 0.07 eV at 0, 0.05 eV at −1 and 0.02 eV at −2.", "No run was made at a positive charge, since the search stops where PBEsol shows no level of the defect's own for more holes, so such a state isn't ruled out.", "The functionals r²SCAN+rVV10, HSE06 and DD-RSH-CAM agree that this defect can turn negative (an acceptor level), and that it is stable at a charge of 0, −1 and −2. A level counts here however deep it is, and needn't dope the crystal. Further charges may be stable in each. Of the levels that can be compared, (0/−1) differs most: r²SCAN+rVV10, HSE06 and DD-RSH-CAM make it shallow by the same hydrogen-like model, and differ by under 1% of the gap. These results aren't independent: each hybrid starts from r²SCAN+rVV10's structures and spins and tries no other charge, and r²SCAN+rVV10 takes HSE06's band edges.", "The remaining notes are on the crystal's structure and ground state.", "The crystal lies 24 meV per atom above another structure of this formula, one from Alexandria in space group R-3m, whose strongest bonds, judged by their lengths, form layers."]}, "run_times": {"this_property": ["Our DFT code, r²SCAN single point, 2 runs (2 atoms): 4 s (9×9×9 k-mesh) and 7 s (196 k-points) on 4 vCPUs (Intel Xeon).", "Our DFT code, r²SCAN single point with band energies, 4 runs (2 atoms): from 4 s (432 k-points, bands at 45 k-points) to 12 s (432 k-points, bands at 249 k-points) on 4 vCPUs, summing to 24 s.", "Our DFT code, HSE06 single point with band energies (2 atoms, 7×7×7 k-mesh, bands at 8 k-points): 24 s on 16 vCPUs (AMD EPYC).", "Our DFT code, r²SCAN DFPT Γ-point phonons, permittivity and Born charges with their ground state (2 atoms, 9×9×9 k-mesh, 18×18×18 k-mesh for the density and further k-points of its own for the field's response): 2.0 min on 4 vCPUs (AMD EPYC).", "pydefect, finite-size charge corrections, 12 runs: 2 to 3 s each on 4 vCPUs, summing to 25 s.", "Its runs, timed or not, include those on the perfect crystal, and the semilocal search for the defect's structures."]}}